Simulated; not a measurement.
{"formula": "Pd15AgSn4", "space_group": "P4/mmm", "property": "Bader charges", "method": {"name": "r²SCAN, with Bader's analysis of the density", "program": "our DFT code", "known_error": "In our tests on over 100 crystals, our DFT code's and VASP's mean charges of an element differed by 0.01 e in the median, and by about 0.3 e at most, in perchlorates, where our DFT code's match a calculation with all the electrons."}, "notes": ["Sites are numbered by element in the order of the structure's list, and are given only where an element's atoms differ by 0.05 e or more.", "A Bader charge is not an oxidation state: in a salt it's usually smaller, and in an alloy it also counts how the atoms share the space.", "Our own script averages the atoms' charges, and gives any maximum of the density on a bond between two like atoms of a non-metal or metalloid to those atoms.", "Electrons between the atoms, as in an electride, count as an atom's unless the density has a maximum there.", "The values leave out spin–orbit coupling."], "structure": {"cell": {"a": 4.005, "c": 19.849}, "sites": [["Pd", "1a", 0, 0, 0], ["Pd", "2e", 0, 0.5, 0.5], ["Pd", "2g", 0, 0, 0.1998], ["Pd", "2g", 0, 0, 0.3995], ["Pd", "4i", 0, 0.5, 0.0998], ["Pd", "4i", 0, 0.5, 0.2988], ["Ag", "1c", 0.5, 0.5, 0], ["Sn", "2h", 0.5, 0.5, 0.1963], ["Sn", "2h", 0.5, 0.5, 0.399]], "relaxed_in": "r²SCAN", "starting_structure": "a calculated one from the Alexandria database"}, "values": {"mean_charges_e": {"Pd": -0.25, "Ag": 0.15, "Sn": 0.89}, "charges_of_unlike_sites_e": {"Pd1": -0.1, "Pd2": -0.29, "Pd3": -0.27, "Pd4": -0.29, "Pd5": -0.19, "Pd6": -0.28}, "mean_basin_volumes_Å3": {"Pd": 16.1, "Ag": 15.3, "Sn": 15.4}}, "ground_state": {"method": "r²SCAN", "program": "our DFT code", "energy_above_hull_meV_per_atom": 19, "magnetic_order": "none"}, "run_times": {"this_property": ["Our DFT code, r²SCAN single point with Bader charges (20 atoms, 676 k-points): 45 s on 16 vCPUs (Intel Xeon)."]}}